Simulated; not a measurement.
{"formula": "SiC", "space_group": "P3m1", "property": "Bader charges", "method": {"name": "r²SCAN, with Bader's analysis of the density", "program": "our DFT code", "known_error": "In our tests on over 100 crystals, our DFT code's and VASP's mean charges of an element differed by 0.01 e in the median, and by about 0.3 e at most, in perchlorates, where our DFT code's match a calculation with all the electrons."}, "notes": ["A Bader charge is not an oxidation state: in a salt it's usually smaller, and in an alloy it also counts how the atoms share the space.", "Our own script averages the atoms' charges, and gives any maximum of the density on a bond between two like atoms of a non-metal or metalloid to those atoms.", "The remaining notes are on the crystal's structure and ground state.", "The gap in r²SCAN is typically 20 to 30% too narrow, by our tests."], "caution": "The crystal's structure or ground state is in some doubt; see the notes after the results.", "values": {"mean_charges_e": {"Si": 2.88, "C": -2.88}, "mean_basin_volumes_Å3": {"Si": 4.3, "C": 16.4}}, "structure": {"cell": {"a": 3.078, "c": 67.986}, "sites": [["Si", "1a", 0, 0, 0], ["Si", "1a", 0, 0, 0.0741], ["Si", "1a", 0, 0, 0.1482], ["Si", "1a", 0, 0, 0.2963], ["Si", "1a", 0, 0, 0.3704], ["Si", "1a", 0, 0, 0.5185], ["Si", "1a", 0, 0, 0.5926], ["Si", "1a", 0, 0, 0.7408], ["Si", "1a", 0, 0, 0.8519], ["Si", "1b", "1/3", "2/3", 0.0371], ["Si", "1b", "1/3", "2/3", 0.1852], ["Si", "1b", "1/3", "2/3", 0.2593], ["Si", "1b", "1/3", "2/3", 0.4074], ["Si", "1b", "1/3", "2/3", 0.4815], ["Si", "1b", "1/3", "2/3", 0.6296], ["Si", "1b", "1/3", "2/3", 0.7037], ["Si", "1b", "1/3", "2/3", 0.7778], ["Si", "1b", "1/3", "2/3", 0.926], ["Si", "1c", "2/3", "1/3", 0.1111], ["Si", "1c", "2/3", "1/3", 0.2222], ["Si", "1c", "2/3", "1/3", 0.3333], ["Si", "1c", "2/3", "1/3", 0.4445], ["Si", "1c", "2/3", "1/3", 0.5556], ["Si", "1c", "2/3", "1/3", 0.6667], ["Si", "1c", "2/3", "1/3", 0.8148], ["Si", "1c", "2/3", "1/3", 0.8889], ["Si", "1c", "2/3", "1/3", 0.963], ["C", "1a", 0, 0, 0.0278], ["C", "1a", 0, 0, 0.1019], ["C", "1a", 0, 0, 0.176], ["C", "1a", 0, 0, 0.3241], ["C", "1a", 0, 0, 0.3982], ["C", "1a", 0, 0, 0.5463], ["C", "1a", 0, 0, 0.6204], ["C", "1a", 0, 0, 0.7686], ["C", "1a", 0, 0, 0.8797], ["C", "1b", "1/3", "2/3", 0.0649], ["C", "1b", "1/3", "2/3", 0.213], ["C", "1b", "1/3", "2/3", 0.2871], ["C", "1b", "1/3", "2/3", 0.4352], ["C", "1b", "1/3", "2/3", 0.5093], ["C", "1b", "1/3", "2/3", 0.6574], ["C", "1b", "1/3", "2/3", 0.7315], ["C", "1b", "1/3", "2/3", 0.8056], ["C", "1b", "1/3", "2/3", 0.9538], ["C", "1c", "2/3", "1/3", 0.139], ["C", "1c", "2/3", "1/3", 0.2501], ["C", "1c", "2/3", "1/3", 0.3612], ["C", "1c", "2/3", "1/3", 0.4723], ["C", "1c", "2/3", "1/3", 0.5834], ["C", "1c", "2/3", "1/3", 0.6945], ["C", "1c", "2/3", "1/3", 0.8426], ["C", "1c", "2/3", "1/3", 0.9167], ["C", "1c", "2/3", "1/3", 0.9908]], "relaxed_in": "r²SCAN", "starting_structure": "a calculated one from the Materials Project"}, "ground_state": {"method": "r²SCAN", "program": "our DFT code", "energy_above_hull_meV_per_atom": 0, "magnetic_order": "none"}, "notes_on_the_results": {"notes": ["The remaining notes are on the crystal's structure and ground state.", "Another structure of this formula is level with the crystal within the error of its estimate. The estimate rests on a stored DFT result in VASP's r²SCAN, shifted by a fit to the scale of our DFT code's r²SCAN. Only the shift depends on a structure that a learned potential relaxed."]}, "run_times": {"this_property": ["Our DFT code, r²SCAN single point with Bader charges (54 atoms, 144 k-points): 37 s on 16 vCPUs (AMD EPYC)."]}}